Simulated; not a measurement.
{"formula": "Mg8Rh2Bi3", "space_group": "Cmmm", "property": "plasma frequency and Fermi velocity", "method": {"name": "r²SCAN", "program": "The DFT code and BoltzTraP2 26.3.1", "known_error": "In our tests on 28 metals, its plasma frequencies missed the measured ones by 13% in the median and were mostly too high, most of all in the magnets Fe and FeSn, at 1.7 and 2.6 times the measured."}, "notes": ["BoltzTraP2 interpolated the bands from 833 irreducible k-points. The sums over the Fermi surface are at 300 K, without spin–orbit coupling. The plasma frequency is Drude's, unscreened. All electrons are taken to have one mean free path λ, which isn't calculated. Correlations that make electrons heavier are left out."], "structure": {"cell": {"a": 9.13, "b": 13.88, "c": 4.724}, "sites": [["Mg", "4i", 0, 0.1822, 0], ["Mg", "4i", 0, 0.3775, 0], ["Mg", "8q", 0.2128, 0.1483, 0.5], ["Rh", "4j", 0, 0.2878, 0.5], ["Bi", "2c", 0.5, 0, 0.5], ["Bi", "4g", 0.1773, 0, 0]], "relaxed_in": "r²SCAN", "starting_structure": "a calculated one from the Alexandria database"}, "values": {"plasma_frequency_eV": 3.26, "rms_fermi_velocity_1e5_m_per_s": 5.68, "resistivity_times_mean_free_path_1e-16_ohm_m2": 28.4, "lowest_plasma_frequency_eV": 2.09, "highest_plasma_frequency_eV": 3.86, "resistivity_times_mean_free_path_along_best_axis_1e-16_ohm_m2": 22.2, "resistivity_times_mean_free_path_along_worst_axis_1e-16_ohm_m2": 57.9}, "ground_state": {"method": "r²SCAN", "program": "dft", "energy_above_hull_meV_per_atom": 139, "magnetic_order": "none"}, "notes_on_the_results": {"notes": ["The plasma frequency is 3.86 eV along c, 3.55 along a and 2.09 along b, with a root mean square of 3.26. On their own k-mesh, these sums have 0.29 states per eV and atom at the Fermi level.", "The resistivity times λ is 22.2 × 10⁻¹⁶ Ω m² along c, 23.0 along a and 57.9 along b, with a harmonic mean of 28.4."]}, "run_times": {"this_property": ["r²SCAN single point with band energies, 7 runs (13 atoms, 144 k-points): from 8 s (bands at 128 k-points) to 39 s (bands at 320 k-points) on 16 vCPUs, summing to 2.5 min.", "BoltzTraP2, band interpolation and Boltzmann transport, 4 runs (13 atoms): from 7 s (6 bands, 54 irreducible k-points) to 13 s (7 bands, 833 irreducible k-points) on 4 vCPUs (AMD EPYC), summing to 38 s.", "Together these used 42 vCPU-minutes."]}}